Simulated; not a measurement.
{"material": "amorphous SiO₂/largely crystalline HfO₂ with an oxide layer of 75% Gd and 25% In", "family": "dipole layers between amorphous silica and largely crystalline hafnia", "design": {"dopant": "Gd", "codopant": "In", "share": 25}, "added_cations_1e14_per_cm2": {"Gd": 5.44, "In": 1.81}, "method": "Learned potentials made this structure. NEP89 quenched the two films, and PET-MAD relaxed them, and then, with every mass set to 25 u, melted the middle of the stack at 5000 K, held it at 3200 K for 4.5 ps, cooled it to 1400 K in 9 ps and then to 100 K, and relaxed it. r²SCAN in VASP at 420 eV (PAW, Γ point, dipole correction) then relaxed it for up to 12 steps, towards 0.12 eV/Å. Atoms tagged 0 stayed where the potentials put them, and those tagged 2 moved as one body. A threshold shift is the vacuum step of a blank, which is the same stack with a layer of HfO₂, less this stack's. The learned potential is poor for open 4f shells, so it melted Y in place of Gd, and only the DFT relaxation tells the two apart. There Gd is trivalent, with its 4f electrons held in the core, so their levels are left out of the gap. Our DFT code has no PAW file of Eu, Gd or Yb with 4f in the core, so VASP calculated these cells. The undoped ones are our DFT code's.", "check_against_measurements": "This method missed its check: for six elements, differences between mean shifts were 0.32 V off, where 0.25 was allowed and predicting no change gives 0.44. That supports a large change's direction, and not its size. The other quantities are unchecked. Measured with Gd alone, in other stacks: about −0.35 V from a cap of unknown dose, though +0.11 V without the gate's silicon overlayer (Caraveo-Frescas et al., Applied Physics Letters, 2012). No measured shift was compared for In.", "limits": "There is no silicon channel, gate metal or fixed charge, and the layer was put at the interface by hand. The potentials have no explicit long-range electrostatics. PET-MAD's energies favour large dipoles more than r²SCAN's do, so it probably exaggerates differences between layers. The slab's free faces can set its gap. The melt's height is fixed by an assumed volume for each oxide, which the added thickness mostly repeats.", "note": "This is one small glass. Its step scatters from glass to glass by 0.6 to 1.2 V, depending on the layer, so only the mean of many is a prediction. A state's shares are of its weight inside VASP's PAW spheres, and another division would give other shares.", "zero_of_the_shifts": "The blank only adds HfO₂ to HfO₂, which should shift nothing, yet its vacuum step lies 0.26 ± 0.05 V from that of the stack with no layer, for an unknown cause. So the zero of these shifts is unsure by about that much, and those from the blank were mostly more negative than the measured ones.", "threshold_shift_of_all_cells_V": {"mean": -0.324, "standard_error": 0.075, "cells": 127, "mean_from_the_stack_with_no_layer": -0.064}, "r2SCAN": {"vacuum_step_hafnia_less_silica_eV": -0.975, "slab_gap_eV": 3.605, "highest_filled_state_shares": {"Si": 0.0, "O": 0.91, "Hf": 0.09, "Gd": 0.01, "In": 0.0}, "lowest_empty_state_shares": {"Si": 0.04, "O": 0.4, "Hf": 0.06, "Gd": 0.08, "In": 0.42}, "threshold_shift_V": -0.719, "largest_force_left_eV_per_angstrom": 0.285, "dopants": {"Gd": {"effective_coordination_number": 5.27, "oxygen_bond_angstrom": 2.271, "share_of_its_oxygens_on_Si": 0.64, "share_of_its_oxygens_on_Hf": 0.4}, "In": {"effective_coordination_number": 4.45, "oxygen_bond_angstrom": 2.103, "share_of_its_oxygens_on_Si": 0.67, "share_of_its_oxygens_on_Hf": 0.22}}, "Si_O_Si_bridges": 39, "oxygens_on_one_Si": 18, "O_O_bonds": 0}, "structure_from_the_learned_potentials": {"cell_angstrom": [10.5, 10.5, 29.0], "elements": "Si O O O O O Si O O O O O Si Si O Si O O O Si O O O Si O Si Si Si O O Si Si O Si Si Si O O O Si Si O Si O O Si O O O O O Si O Si O O O O Si O Si O Si O O O O O O O O O O O O O O O Hf Hf O O O O O Hf Hf Hf Hf O O O O O O O Hf O Hf Hf O Hf O Hf Hf O O O O O Hf O O O O O O Hf O O O Hf O O Hf Hf O Hf O O Hf O Hf Hf O Hf O O O O O O Hf Hf O O Gd In Gd O Gd O Gd O O O O O O In Gd O Gd O", "tags": "11011111001111111000010010000111011000100000100000101010101000101110011111122212122121211121221121222221222111211212211212111112221221221112221111111111111111111111", "positions_angstrom": [[1.458, 9.646, 14.533], [1.276, 6.036, 12.768], [5.498, 1.942, 7.735], [5.453, 0.019, 11.03], [10.433, 9.446, 14.114], [3.319, 7.417, 10.325], [2.308, 6.642, 9.382], [3.486, 4.78, 17.459], [8.62, 5.064, 6.636], [3.021, 6.167, 7.942], [5.841, 2.613, 11.738], [9.646, 1.73, 12.677], [6.665, 9.388, 10.791], [9.938, 2.603, 11.374], [4.566, 7.003, 13.057], [6.362, 3.959, 12.611], [5.961, 8.699, 14.646], [2.45, 4.68, 5.733], [6.457, 4.384, 7.964], [3.416, 8.642, 6.197], [3.221, 0.674, 7.375], [8.224, 5.73, 9.24], [1.993, 8.897, 6.992], [6.089, 3.212, 6.913], [6.807, 5.07, 11.441], [8.752, 9.887, 7.258], [2.376, 6.126, 6.427], [6.188, 8.374, 7.747], [5.011, 3.895, 5.91], [3.947, 1.74, 9.894], [3.317, 6.146, 16.684], [4.773, 1.497, 11.29], [9.232, 0.253, 5.958], [8.242, 4.993, 10.679], [0.673, 5.268, 11.528], [0.744, 7.982, 7.519], [3.233, 3.182, 7.728], [9.786, 8.64, 7.43], [1.049, 7.64, 9.051], [7.53, 5.58, 7.752], [8.826, 3.444, 6.537], [0.48, 1.343, 7.576], [0.002, 1.269, 6.016], [3.533, 9.895, 5.166], [6.174, 8.374, 11.967], [3.462, 3.5, 6.129], [7.404, 2.807, 6.065], [4.726, 8.61, 7.13], [8.807, 0.345, 8.577], [3.287, 2.171, 5.222], [7.34, 6.761, 13.826], [3.953, 1.818, 8.277], [3.68, 1.176, 12.484], [2.821, 0.724, 5.769], [1.514, 5.431, 10.152], [9.991, 2.781, 5.609], [8.148, 9.845, 11.104], [9.069, 2.975, 8.079], [6.024, 7.611, 13.445], [6.768, 6.92, 7.329], [9.789, 1.638, 8.636], [0.836, 6.633, 6.589], [3.111, 1.796, 13.929], [7.237, 9.408, 7.084], [4.502, 0.101, 17.47], [10.422, 1.709, 10.11], [0.583, 3.67, 11.754], [3.229, 7.18, 5.516], [1.272, 0.677, 5.255], [9.493, 5.725, 11.57], [5.217, 4.31, 13.654], [6.302, 8.682, 9.365], [6.292, 0.928, 19.546], [5.825, 8.792, 19.399], [7.629, 3.389, 19.31], [10.024, 5.286, 23.785], [1.967, 5.292, 23.824], [7.535, 3.544, 22.016], [2.791, 0.758, 16.686], [0.819, 0.037, 23.405], [9.512, 0.001, 18.357], [10.062, 3.536, 21.827], [1.968, 8.786, 23.824], [9.434, 6.665, 15.627], [4.769, 5.298, 23.766], [0.23, 0.399, 19.812], [3.4, 8.791, 22.289], [9.862, 3.488, 19.554], [1.898, 8.548, 18.282], [3.372, 8.697, 20.064], [4.77, 1.798, 23.767], [4.427, 6.088, 15.542], [10.061, 7.038, 21.828], [4.81, 7.043, 21.807], [3.772, 1.848, 20.155], [6.842, 2.38, 15.975], [8.652, 5.294, 22.312], [0.716, 8.796, 19.88], [8.652, 1.794, 22.311], [0.82, 7.039, 23.406], [7.537, 7.046, 22.016], [6.06, 0.046, 23.399], [4.769, 8.795, 23.763], [0.135, 5.385, 16.669], [0.821, 3.538, 23.406], [2.281, 0.038, 22.006], [4.809, 3.541, 21.811], [1.777, 9.411, 16.178], [10.152, 4.2, 15.025], [3.442, 5.322, 20.164], [6.062, 3.545, 23.399], [1.035, 2.269, 19.656], [7.241, 9.523, 17.059], [7.209, 5.296, 23.829], [2.315, 2.492, 17.246], [2.284, 3.541, 22.009], [10.024, 8.794, 23.783], [7.606, 9.966, 18.927], [6.759, 5.444, 16.655], [1.971, 1.787, 23.824], [9.099, 5.38, 20.15], [6.062, 7.046, 23.396], [6.075, 5.593, 19.646], [0.985, 4.607, 18.65], [4.677, 6.953, 19.716], [7.59, 5.21, 18.415], [9.273, 4.183, 17.63], [3.401, 1.791, 22.292], [7.212, 1.797, 23.834], [7.533, 0.047, 22.017], [2.687, 3.554, 18.923], [7.209, 8.797, 23.83], [3.4, 5.293, 22.291], [4.444, 10.419, 19.503], [2.281, 7.041, 22.004], [8.651, 8.797, 22.31], [8.595, 8.778, 20.245], [4.19, 1.45, 15.133], [2.14, 0.046, 18.571], [4.808, 0.044, 21.81], [10.029, 1.788, 23.78], [10.06, 0.034, 21.825], [9.801, 7.284, 19.631], [5.825, 2.904, 19.918], [8.33, 7.089, 18.222], [2.493, 8.96, 13.539], [6.131, 0.286, 15.663], [9.104, 5.59, 13.848], [3.145, 5.454, 13.816], [4.968, 3.172, 18.276], [7.472, 7.51, 16.114], [8.675, 3.433, 10.731], [3.781, 8.685, 11.907], [1.874, 0.82, 14.548], [3.519, 7.33, 17.829], [1.923, 6.086, 15.837], [7.782, 3.82, 13.434], [9.123, 1.673, 20.275], [0.5, 7.141, 17.955], [9.025, 10.253, 12.898], [5.285, 3.901, 16.104], [2.723, 3.313, 13.917], [8.673, 2.46, 14.893], [7.844, 0.486, 14.355]]}, "structure_after_r2SCAN": {"cell_angstrom": [10.5, 10.5, 29.0], "elements": "Si O O O O O Si O O O O O Si Si O Si O O O Si O O O Si O Si Si Si O O Si Si O Si Si Si O O O Si Si O Si O O Si O O O O O Si O Si O O O O Si O Si O Si O O O O O O O O O O O O O O O Hf Hf O O O O O Hf Hf Hf Hf O O O O O O O Hf O Hf Hf O Hf O Hf Hf O O O O O Hf O O O O O O Hf O O O Hf O O Hf Hf O Hf O O Hf O Hf Hf O Hf O O O O O O Hf Hf O O Gd In Gd O Gd O Gd O O O O O O In Gd O Gd O", "tags": "11011111001111111000010010000111011000100000100000101010101000101110011111122212122121211121221121222221222111211212211212111112221221221112221111111111111111111111", "positions_angstrom": [[1.43, 9.387, 14.434], [1.137, 6.002, 12.723], [5.498, 1.942, 7.735], [5.478, -0.078, 10.991], [10.438, 9.161, 13.938], [3.341, 7.326, 10.315], [2.297, 6.608, 9.373], [3.201, 4.519, 17.233], [8.62, 5.064, 6.636], [3.021, 6.167, 7.942], [5.889, 2.456, 11.723], [9.669, 1.652, 12.657], [6.713, 9.323, 10.764], [9.937, 2.536, 11.367], [4.624, 6.839, 12.916], [6.383, 3.818, 12.586], [5.942, 8.534, 14.528], [2.45, 4.68, 5.733], [6.457, 4.384, 7.964], [3.416, 8.642, 6.197], [3.221, 0.674, 7.375], [8.211, 5.69, 9.233], [1.993, 8.897, 6.992], [6.089, 3.212, 6.913], [6.772, 4.932, 11.402], [8.752, 9.887, 7.258], [2.376, 6.126, 6.427], [6.188, 8.374, 7.747], [5.011, 3.895, 5.91], [3.964, 1.694, 9.886], [3.202, 5.938, 16.527], [4.79, 1.385, 11.269], [9.232, 0.253, 5.958], [8.201, 4.898, 10.64], [0.611, 5.226, 11.45], [0.744, 7.982, 7.519], [3.233, 3.182, 7.728], [9.786, 8.64, 7.43], [1.057, 7.631, 9.05], [7.53, 5.58, 7.752], [8.826, 3.444, 6.537], [0.48, 1.343, 7.576], [0.002, 1.269, 6.016], [3.533, 9.895, 5.166], [6.25, 8.27, 11.9], [3.462, 3.5, 6.129], [7.404, 2.807, 6.065], [4.726, 8.61, 7.13], [8.807, 0.345, 8.577], [3.287, 2.171, 5.222], [7.388, 6.608, 13.712], [3.953, 1.818, 8.277], [3.683, 0.995, 12.434], [2.821, 0.724, 5.769], [1.49, 5.388, 10.102], [9.991, 2.781, 5.609], [8.184, 9.805, 11.073], [9.069, 2.975, 8.079], [6.071, 7.446, 13.329], [6.768, 6.92, 7.329], [9.789, 1.638, 8.636], [0.836, 6.633, 6.589], [3.054, 1.617, 13.861], [7.237, 9.408, 7.084], [4.403, -0.155, 17.339], [10.452, 1.672, 10.093], [0.56, 3.637, 11.708], [3.229, 7.18, 5.516], [1.272, 0.677, 5.255], [9.446, 5.656, 11.484], [5.168, 4.147, 13.553], [6.314, 8.633, 9.349], [6.163, 0.723, 19.382], [5.754, 8.555, 19.286], [7.512, 3.09, 19.089], [9.91, 4.989, 23.569], [1.853, 4.994, 23.608], [7.421, 3.246, 21.8], [2.695, 0.499, 16.571], [0.705, -0.261, 23.189], [9.483, -0.304, 18.17], [9.947, 3.238, 21.612], [1.854, 8.488, 23.608], [9.406, 6.429, 15.6], [4.654, 5.0, 23.55], [0.172, 0.1, 19.637], [3.285, 8.493, 22.074], [9.73, 3.172, 19.358], [1.835, 8.282, 18.172], [3.283, 8.41, 19.886], [4.656, 1.5, 23.552], [4.349, 5.884, 15.425], [9.947, 6.74, 21.612], [4.696, 6.745, 21.592], [3.651, 1.574, 19.969], [6.749, 2.215, 15.967], [8.538, 4.996, 22.096], [0.623, 8.518, 19.73], [8.537, 1.496, 22.096], [0.705, 6.741, 23.191], [7.423, 6.748, 21.801], [5.946, -0.252, 23.184], [4.655, 8.498, 23.548], [0.144, 5.13, 16.565], [0.706, 3.24, 23.191], [2.167, -0.26, 21.79], [4.695, 3.244, 21.595], [1.699, 9.171, 16.075], [10.264, 4.052, 14.886], [3.353, 5.053, 19.963], [5.947, 3.247, 23.183], [0.909, 1.985, 19.505], [7.165, 9.324, 17.03], [7.095, 4.998, 23.613], [2.135, 2.204, 17.111], [2.169, 3.244, 21.793], [9.91, 8.497, 23.568], [7.576, 9.819, 18.86], [6.654, 5.207, 16.495], [1.857, 1.49, 23.608], [8.986, 5.066, 19.949], [5.947, 6.748, 23.18], [5.972, 5.284, 19.407], [0.823, 4.316, 18.535], [4.629, 6.694, 19.529], [7.522, 4.906, 18.204], [9.182, 3.837, 17.369], [3.286, 1.493, 22.076], [7.098, 1.5, 23.618], [7.419, -0.25, 21.802], [2.554, 3.282, 18.768], [7.095, 8.499, 23.614], [3.285, 4.995, 22.076], [4.374, 10.153, 19.351], [2.166, 6.743, 21.789], [8.537, 8.499, 22.094], [8.518, 8.492, 20.051], [4.122, 1.305, 15.078], [2.05, -0.227, 18.443], [4.694, -0.254, 21.595], [9.915, 1.49, 23.564], [9.945, -0.263, 21.609], [9.726, 6.985, 19.467], [5.694, 2.694, 19.715], [8.282, 6.768, 18.079], [2.527, 8.694, 13.519], [6.108, 0.108, 15.606], [9.206, 5.471, 13.75], [3.096, 5.337, 13.649], [4.752, 2.965, 18.12], [7.429, 7.3, 16.024], [8.662, 3.344, 10.701], [3.83, 8.623, 11.873], [1.851, 0.571, 14.431], [3.459, 7.069, 17.703], [1.831, 6.009, 15.653], [7.78, 3.695, 13.438], [8.965, 1.321, 20.045], [0.478, 6.84, 17.86], [9.044, 10.195, 12.885], [5.105, 3.646, 15.92], [2.684, 3.141, 13.809], [8.678, 2.389, 15.037], [7.934, 0.373, 14.417]]}, "run_times": ["melt and quench of 2 cells with the learned potential PET-MAD, 64 runs (164 atoms): 2,525 to 8,018 s each on 4 vCPUs (AMD EPYC, Intel Xeon).", "r²SCAN relaxation in VASP, 128 runs (164 atoms): 1,011 to 12,956 s each on 16 vCPUs (AMD EPYC, Intel Xeon).", "HSE06 single point in VASP, 4 runs (164 atoms): 1,352 to 2,880 s each on 16 vCPUs (AMD EPYC)."]}